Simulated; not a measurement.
{"formula": "C16H20O2S", "space_group": "P-1", "property": "relaxed structure and formation energy", "method": {"name": "r²SCAN+rVV10", "program": "dft", "known_error": "On molecular and organic crystals with hydrogen in our tests, none with a Hubbard U, it put 14 formation energies 0.1 eV per atom below their measured enthalpies, and made volumes 5% too small, on average. Its competing phases and elements may have used any of our builds. Put on one zero, their energies agreed within 0.13 meV per atom in nine of ten, but about one magnetic run in fifty ended in another state."}, "notes": ["The hull is built from a list of measured and predicted phases of these elements, in the same method. Most of those were relaxed by a learned potential and then loosely by DFT, which in a few left the potential's cell as it was.", "The formation energy leaves out zero-point energy, which matters with so much hydrogen.", "The cohesive energy is relative to free atoms, and not to free molecules.", "An organic compound can lie far above the hull and still keep, since its bonds change only over high barriers.", "The groups are judged by their atoms' distances, and leave out bonds to metals.", "A label such as C1 counts that element's sites, in the structure's order.", "The formation energy is relative to graphite, H₂ molecules, O₂ molecules and orthorhombic S₈.", "Our list of phases has no other structure of this formula, so none was compared.", "In a crystal of molecules, the gap in r²SCAN+rVV10 was typically 35 to 45% narrower than by G₀W₀ in our tests."], "structure": {"cell": {"a": 6.122, "b": 10.704, "c": 10.852, "alpha": 79.26, "beta": 81.47, "gamma": 78}, "sites": [["C", "2i", 0.0144, 0.3513, 0.1286], ["C", "2i", 0.0489, 0.768, 0.8253], ["C", "2i", 0.0204, 0.0073, 0.3045], ["C", "2i", 0.0907, 0.3599, 0.6629], ["C", "2i", 0.0776, 0.1404, 0.2579], ["C", "2i", 0.2045, 0.3798, 0.1651], ["C", "2i", 0.2078, 0.4745, 0.6181], ["C", "2i", 0.2077, 0.9078, 0.2515], ["C", "2i", 0.2304, 0.9162, 0.1107], ["C", "2i", 0.2661, 0.1702, 0.2959], ["C", "2i", 0.329, 0.2891, 0.2501], ["C", "2i", 0.318, 0.8062, 0.4682], ["C", "2i", 0.3488, 0.8249, 0.3262], ["C", "2i", 0.3839, 0.2091, 0.8707], ["C", "2i", 0.4096, 0.8101, 0.0612], ["C", "2i", 0.4407, 0.2547, 0.7306], ["H", "2i", 0.0269, 0.6475, 0.4004], ["H", "2i", 0.0015, 0.3631, 0.7579], ["H", "2i", 0.013, 0.9896, 0.4078], ["H", "2i", 0.0872, 0.5778, 0.9351], ["H", "2i", 0.0662, 0.9154, 0.0827], ["H", "2i", 0.105, 0.5639, 0.6441], ["H", "2i", 0.1959, 0.791, 0.8539], ["H", "2i", 0.2187, 0.0828, 0.7031], ["H", "2i", 0.1415, 0.8124, 0.5063], ["H", "2i", 0.2565, 0.4719, 0.1287], ["H", "2i", 0.2585, 0.4862, 0.5165], ["H", "2i", 0.2692, 1.0114, 0.0674], ["H", "2i", 0.2448, 0.277, 0.9102], ["H", "2i", 0.33, 0.1159, 0.8796], ["H", "2i", 0.3469, 0.7188, 0.0763], ["H", "2i", 0.3841, 0.8768, 0.5061], ["H", "2i", 0.368, 0.0986, 0.359], ["H", "2i", 0.4527, 0.8354, 0.9595], ["H", "2i", 0.4772, 0.3107, 0.2792], ["H", "2i", 0.408, 0.7108, 0.5058], ["O", "2i", 0.1925, 0.9947, 0.7308], ["O", "2i", 0.2631, 0.2475, 0.6617], ["S", "2i", 0.4566, 0.4322, 0.7012]], "relaxed_in": "r²SCAN+rVV10", "before_relaxation": {"source": "a measured one from the Crystallography Open Database", "space_group": "P-1", "cell": {"a": 6.221, "b": 10.955, "c": 11.186, "alpha": 79.52, "beta": 82.87, "gamma": 79.31}, "sites": [["C", "2i", 0.0049, 0.3467, 0.131], ["C", "2i", 0.0437, 0.7727, 0.8226], ["C", "2i", 0.0499, 0.0101, 0.3044], ["C", "2i", 0.0961, 0.3595, 0.6694], ["C", "2i", 0.0967, 0.1423, 0.2526], ["C", "2i", 0.1939, 0.3811, 0.1599], ["C", "2i", 0.2191, 0.4657, 0.6221], ["C", "2i", 0.228, 0.9123, 0.2538], ["C", "2i", 0.2379, 0.9181, 0.1173], ["C", "2i", 0.2856, 0.1768, 0.2814], ["C", "2i", 0.3343, 0.2962, 0.2351], ["C", "2i", 0.3514, 0.8192, 0.4618], ["C", "2i", 0.3673, 0.8326, 0.3238], ["C", "2i", 0.3941, 0.2129, 0.8675], ["C", "2i", 0.3977, 0.8102, 0.0721], ["C", "2i", 0.4393, 0.2518, 0.7305], ["H", "2i", 0.0143, 0.6398, 0.3824], ["H", "2i", 0.0276, 0.3668, 0.7491], ["H", "2i", 0.0501, 0.9973, 0.3907], ["H", "2i", 0.091, 0.5953, 0.9204], ["H", "2i", 0.0955, 0.9166, 0.0958], ["H", "2i", 0.14, 0.5421, 0.6452], ["H", "2i", 0.1729, 0.7963, 0.8424], ["H", "2i", 0.1915, 0.081, 0.6972], ["H", "2i", 0.2149, 0.7948, 0.4955], ["H", "2i", 0.2271, 0.4627, 0.1283], ["H", "2i", 0.2446, 0.4766, 0.5356], ["H", "2i", 0.2805, 0.9955, 0.0776], ["H", "2i", 0.2926, 0.2775, 0.9001], ["H", "2i", 0.3304, 0.1385, 0.8835], ["H", "2i", 0.3328, 0.7362, 0.0893], ["H", "2i", 0.361, 0.8975, 0.4842], ["H", "2i", 0.3816, 0.1187, 0.3328], ["H", "2i", 0.4292, 0.8297, 0.9862], ["H", "2i", 0.4634, 0.3197, 0.2549], ["H", "2i", 0.4683, 0.757, 0.4922], ["O", "2i", 0.1625, 0.9979, 0.7247], ["O", "2i", 0.2514, 0.2454, 0.6719], ["S", "2i", 0.4747, 0.4203, 0.6915]]}}, "values": {"formation_energy_eV_per_atom": -0.144, "energy_above_hull_meV_per_atom": 152, "cohesive_energy_eV_per_atom": 4.73, "band_gap_eV": 3.86, "gap_is_direct": false, "least_direct_gap_eV": 3.88, "density_g_per_cm3": 1.35, "volume_Å3_per_atom": 8.7, "magnetic_order": "none", "covalent_groups_of_non_metals_per_formula_unit": {"C16H20O2S": 1}, "dimensions_of_bonding": 0, "is_polar": false, "nearest_neighbours_Å": {"H–O": 0.97, "C–H": 1.08, "C–C": 1.35, "C–O": 1.42, "C–S": 1.82}, "neighbours": {"C1, C2, C6, C10 and C11": "1 H at 1.08 to 1.09 Å and 2 C at 1.39 to 1.40 Å (C–C–C 120 to 121°)", "C3": "1 H at 1.10 Å, 1 O at 1.42 Å and 2 C at 1.52 Å", "C4": "2 H at 1.09 and 1.10 Å (109° apart), 1 O at 1.43 Å and 1 C at 1.51 Å (O–C–C 106°)", "C5, C8 and C13": "3 C at 1.35 to 1.52 Å", "C7": "2 H at 1.09 Å (110° apart), 1 C at 1.51 Å and 1 S at 1.82 Å (C–C–S 104°)", "C9, C14 and C15": "2 H at 1.09 to 1.10 Å (105 to 108° apart) and 2 C at 1.50 to 1.52 Å (C–C–C 109 to 114°)", "C12": "3 H at 1.09 Å and 1 C at 1.51 Å", "C16": "1 O at 1.43 Å, 2 C at 1.51 and 1.52 Å and 1 S at 1.89 Å", "H1, H2, H3, H4, H5, H6, H7, H9, H10, H11, H12, H13, H14, H15, H16, H17, H18, H19 and H20": "1 C at 1.08 to 1.10 Å", "H8": "1 O at 0.97 Å, facing 1 O at 1.80 Å (O–H···O 177°)", "O1": "1 H at 0.97 Å and 1 C at 1.42 Å", "O2": "2 C at 1.43 Å (111° apart)", "S": "2 C at 1.82 and 1.89 Å (92° apart)"}, "lowest_mixture_of_other_formulas": [{"formula": "CH4", "space_group": "I-43m", "share_of_atoms": 0.513, "formation_energy_eV_per_atom": -0.258, "structure_is_from": "the Materials Project"}, {"formula": "C", "share_of_atoms": 0.308}, {"formula": "H2O", "space_group": "R-3", "share_of_atoms": 0.154, "formation_energy_eV_per_atom": -1.067, "structure_is_from": "the Materials Project"}, {"formula": "S", "share_of_atoms": 0.026}], "energy_above_that_mixture_meV_per_atom": 152}, "measured": ["Measured at 170 K: a = 6.221 Å, b = 10.955 Å, c = 11.186 Å, α = 79.52°, β = 82.87° and γ = 79.31° (Parvez et al., Acta Crystallographica C, 1997; COD 2006807). The relaxed volume is 7.4% smaller. In the measured cell, the relaxed fractional coordinates put every atom but H within 0.27 Å of its measured place, and every H within 0.67 Å. A measured place of H is often rough, above all where it was found with X-rays, which hardly see H and put it too near the atom that it is bonded to."], "notes_on_the_results": {"notes": ["DFT reaches this structure both by itself and after a learned potential has taken the relaxation's first steps. No distortion of lower symmetry was looked for, except any that an order of spins or orbitals brings, so the crystal may be unstable against one.", "Its volume ends 7% smaller than in the measured structure from which it began. The calculation leaves out thermal and zero-point expansion.", "The strongest bonds, judged by their lengths, form separate C₁₆H₂₀O₂S groups, and the shortest contact between those is H–O at 1.80 Å. Between atoms other than H it is O–O at 2.78 Å.", "No moments survive from a start with parallel spins.", "The band gap is indirect, from the zone-boundary point k = (0, 0.5, 0) to Γ. The least direct gap lies at a point near k = (0.04, 0.13, 0.53). Here k is in the reciprocal axes of the conventional cell."]}, "run_times": {"relaxation_and_ground_state": ["The learned potential PET-MAD, first guess at the structure, which DFT may not use (78 atoms): 42 s on 4 vCPUs (Intel Xeon).", "r²SCAN+rVV10 single point, 2 runs (78 atoms, spin-polarised): 23 s (12 k-points) and 27 s (16 k-points) on 16 vCPUs (Intel Xeon).", "r²SCAN+rVV10 relaxation, 3 runs (78 atoms): from 21 s (12 k-points, 14 steps) to 50 s (12 k-points, 17 steps) on 16 vCPUs, summing to 2.0 min.", "r²SCAN+rVV10 single point with band energies, 3 runs (78 atoms, 18 k-points): from 16 s (bands at 15 k-points) to 58 s (bands at 80 k-points) on 16 vCPUs (Intel Xeon), summing to 2.1 min.", "Together these used 82 vCPU-minutes."]}}